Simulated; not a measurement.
{"formula": "Na3Ca3InP4", "space_group": "P6_3mc", "property": "Bader charges", "method": {"name": "r²SCAN, with Bader's analysis of the density", "program": "our DFT code", "known_error": "In our tests on over 100 crystals, our DFT code's and VASP's mean charges of an element differed by 0.01 e in the median, and by about 0.3 e at most, in perchlorates, where our DFT code's match a calculation with all the electrons."}, "notes": ["A Bader charge is not an oxidation state: in a salt it's usually smaller, and in an alloy it also counts how the atoms share the space.", "Our own script averages the atoms' charges, and gives any maximum of the density on a bond between two like atoms of a non-metal or metalloid to those atoms.", "The remaining notes are on the crystal's structure and ground state.", "The gap in r²SCAN is typically 20 to 30% too narrow, by our tests."], "values": {"mean_charges_e": {"Na": 0.81, "Ca": 1.43, "In": 0.66, "P": -1.85}, "mean_basin_volumes_Å3": {"Na": 10.8, "Ca": 15.1, "In": 19.2, "P": 42.9}}, "structure": {"cell": {"a": 9.354, "c": 7.103}, "sites": [["Na", "6c", 0.1364, 0.8636, 0], ["Ca", "6c", 0.472, 0.528, 0.3372], ["In", "2b", "1/3", "2/3", 0.7171], ["P", "2b", "1/3", "2/3", 0.0799], ["P", "6c", 0.1862, 0.8138, 0.5988]], "relaxed_in": "r²SCAN", "starting_structure": "a measured one from the Crystallography Open Database"}, "ground_state": {"method": "r²SCAN", "program": "our DFT code", "energy_above_hull_meV_per_atom": 5, "magnetic_order": "none"}, "run_times": {"this_property": ["Our DFT code, r²SCAN single point with Bader charges (22 atoms, 96 k-points): 40 s on 4 vCPUs (AMD EPYC)."]}}